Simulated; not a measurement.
{"subject": "Segregation of P in place of Si to the coincidence interface of C54 TiSi2(001) with Si-terminated 3C-SiC(111)", "series": ["Guests in place of Si at the coincidence interface of C54 TiSi2(001) with Si-terminated 3C-SiC(111), in which the guest changes", "P in place of Si at the interfaces of TiSi2 (C54), in which the other material or the faces that meet changes"], "method": "Plane-wave PAW r²SCAN, at a cutoff of 390 eV, with no spin–orbit coupling, zero-point energy or entropy. The periodic cell has 119 sites and one guest for every 0.59 nm² of the interface, 8.2 Å from its images. Its size is fixed, and its second interface, whose atoms are held, is 14.9 Å away across the TiSi2. The learned potential PET-MAD proposed forms at the interface from 62 starts. r²SCAN relaxed 9 of those forms, mostly the likeliest to be lowest. The perfect crystal, in a cell of 96 sites, was searched likewise. Throughout, the perfect crystal included, the guest replaces one Si atom. It may prefer another sort of site, which isn't compared here. A guest beside a vacancy wasn't tried, and a large one may lie lower there. Nor was it tried on the sites of the SiC or inside that, where it may lie lower. Relaxations ran to 0.015 eV/Å, looser than the program's default, on 6 k-points with a Gaussian smearing of 0.25 eV. Each energy is a single point on 39 k-points, at a smearing of 0.15 eV, with a search for lower electronic states, extrapolated to no smearing. In those the program solves a few k-points and interpolates to the rest, which isn't its default, and the search's trials take a coarser mesh. The other cells' meshes are about as dense. The other methods are such single points on r²SCAN's lowest structures, scaled to their own volume of TiSi2: PBEsol (390 eV, lengths × 0.996) and RPBE (390 eV, lengths × 1.0114). Neighbours are an element's atoms up to 1.25 times as far as its nearest. A segregation energy is a form's energy less that of the guest's lowest form in the perfect crystal, so a negative one means that the interface binds it. Whether the guest would dissolve or precipitate isn't tested.", "known_errors": "In our tests on 6 cases at interfaces, twice the area moved the lowest segregation energy by 0.04 eV on average (8% of the mean size, and at most 0.11 eV), and the change in the work of separation by 0.07 eV on average (8% of the mean size, and at most 0.18 eV). Harder searches on other potentials found a form over 0.05 eV lower, in the bulk or at the interface, in none of 20 random cases, and on the faces in 4 of 20. None of those tests had a compound wire or SiO2. ", "lab_check": "Too few measurements could be compared to pass or fail our segregation energies at interfaces. Against the only one, a loosely measured enthalpy at Al's interface with Al₂O₃, r²SCAN bound the guest too weakly, by 57% of the measured size.", "clean_interface": {"method": "r²SCAN", "surface_cells_of_wire_and_partner": [3, 7], "angle_between_their_shortest_lattice_vectors_deg": 10.7, "wire_strain_percent": 0, "partner_principal_strains_percent": [1.6, 1.0], "wire_thickness_A": 14.9, "partner_thickness_A": 10.3, "wire_atoms_in_a_full_layer": 9, "wire_atoms_added_at_the_interface": 0, "wires_outer_layers": [{"atoms": 9, "spacing_from_the_partners_first_layer_A": 2.26}], "pairs_across_the_interface": {"Si-C": {"shortest_A": 3.11}, "Si-Si": {"shortest_A": 2.36, "within_2.66_A": {"pairs_per_nm2": 10.2, "mean_A": 2.51}}, "Ti-C": {"shortest_A": 2.49, "within_2.83_A": {"pairs_per_nm2": 3.4, "mean_A": 2.57}}, "Ti-Si": {"shortest_A": 2.61, "within_3.25_A": {"pairs_per_nm2": 15.3, "mean_A": 2.81}}}, "work_of_separation_J_m2": 2.83, "parted_face": "The faces keep the interface's own arrangement or number of atoms, so they aren't both perfect.", "work_of_adhesion_against_a_perfect_face_J_m2": 2.8, "work_of_parting_one_layer_within_the_wire_J_m2": 2.85, "found_by": "learned potentials' searches over translations and the number of the wire's formula units, with the lowest forms relaxed in r²SCAN. The orientation and termination were chosen, and the interface was kept sharp.", "antisites": "The clean interface already has Ti on a site of the crystal's Si (0.8 Å from the plane) and Si on a site of the crystal's Ti (1.4 Å from the plane). Sites here are named by their atoms in the clean cell. So a guest or vacancy in such an atom's place is really on the other sublattice, and its binding includes that antisite's removal, while the other element in its place restores the crystal's order."}, "in_the_perfect_crystal": [{"form": "in place of Si", "r²SCAN": {"site_without_the_guest": {"neighbours": "5 Si at a mean 2.66 Å and 5 Ti at a mean 2.67 Å", "Voronoi_volume_A3": 13.9}, "guest_to_neighbours_A": {"Ti": [2.5, 2.5, 2.69, 2.69, 2.76], "Si": [2.53, 2.54, 2.66, 2.88, 2.88]}, "guest_Voronoi_volume_A3": 13.9, "largest_move_of_the_host_A": 0.07, "guest_Bader_charge_e": -1.16, "guest_Hirshfeld_moment_muB": 0.0}, "PBEsol": {"guest_Hirshfeld_moment_muB": 0.0}, "RPBE": {"guest_Hirshfeld_moment_muB": 0.0}}], "at_the_interface": [{"form": "in place of Si, 1.1 Å from the plane", "such_places_per_nm2": 1.7, "r²SCAN": {"site_without_the_guest": {"neighbours": "4 Si at a mean 2.54 Å, 3 Ti at a mean 2.62 Å and 3 C at a mean 3.47 Å", "Voronoi_volume_A3": 14.8}, "guest_to_neighbours_A": {"Si": [2.29, 2.32, 2.64], "Ti": [2.51, 2.59, 2.61]}, "guest_Voronoi_volume_A3": 15.0, "largest_move_of_the_host_A": 0.15, "guest_Bader_charge_e": -1.52, "guest_Hirshfeld_moment_muB": 0.0, "segregation_energy_eV": -0.15}, "PBEsol": {"guest_Hirshfeld_moment_muB": 0.0}, "RPBE": {"guest_Hirshfeld_moment_muB": 0.0}}, {"form": "in place of Si, 1.2 Å from the plane", "such_places_per_nm2": 1.7, "r²SCAN": {"site_without_the_guest": {"neighbours": "4 Si at a mean 2.66 Å, 4 Ti at a mean 2.61 Å and 2 C at a mean 3.38 Å", "Voronoi_volume_A3": 14.9}, "guest_to_neighbours_A": {"Si": [2.39, 2.5, 2.86], "Ti": [2.5, 2.51, 2.6, 2.7], "C": [3.1, 3.49]}, "guest_Voronoi_volume_A3": 14.9, "largest_move_of_the_host_A": 0.14, "guest_Bader_charge_e": -1.34, "guest_Hirshfeld_moment_muB": 0.0, "segregation_energy_eV": -0.09}}, {"form": "in place of Si, 1.2 Å from the plane", "such_places_per_nm2": 1.7, "r²SCAN": {"site_without_the_guest": {"neighbours": "5 Si at a mean 2.68 Å, 4 Ti at a mean 2.62 Å and 2 C at a mean 3.43 Å", "Voronoi_volume_A3": 14.5}, "guest_to_neighbours_A": {"Si": [2.38, 2.56, 2.6], "Ti": [2.45, 2.55, 2.57, 2.7], "C": [3.1, 3.71]}, "guest_Voronoi_volume_A3": 14.5, "largest_move_of_the_host_A": 0.11, "guest_Bader_charge_e": -1.29, "guest_Hirshfeld_moment_muB": 0.0, "segregation_energy_eV": -0.07}}, {"form": "in place of Si, 1.1 Å from the plane", "such_places_per_nm2": 1.7, "r²SCAN": {"site_without_the_guest": {"neighbours": "4 Si at a mean 2.64 Å, 4 Ti at a mean 2.59 Å and 4 C at a mean 3.58 Å", "Voronoi_volume_A3": 14.7}, "guest_to_neighbours_A": {"Si": [2.4, 2.57, 2.71], "Ti": [2.47, 2.54, 2.54, 2.58], "C": [3.14, 3.43, 3.83, 3.84]}, "guest_Voronoi_volume_A3": 14.6, "largest_move_of_the_host_A": 0.11, "guest_Bader_charge_e": -1.29, "guest_Hirshfeld_moment_muB": 0.0, "segregation_energy_eV": -0.05}}, {"form": "in place of Si, 1.2 Å from the plane", "such_places_per_nm2": 1.7, "r²SCAN": {"site_without_the_guest": {"neighbours": "3 Ti at a mean 2.61 Å, 7 Si at a mean 2.77 Å and 3 C at a mean 3.50 Å", "Voronoi_volume_A3": 14.8}, "guest_to_neighbours_A": {"Ti": [2.44, 2.51, 2.56], "Si": [2.44, 2.64, 2.67, 2.79, 3.02], "C": [3.29, 3.41, 3.68]}, "guest_Voronoi_volume_A3": 14.9, "largest_move_of_the_host_A": 0.16, "guest_Bader_charge_e": -1.11, "guest_Hirshfeld_moment_muB": 0.0, "segregation_energy_eV": -0.02}}, {"form": "in place of Si, 3.4 Å from the plane", "such_places_per_nm2": 1.7, "r²SCAN": {"site_without_the_guest": {"neighbours": "6 Si at a mean 2.75 Å and 5 Ti at a mean 2.67 Å", "Voronoi_volume_A3": 13.9}, "guest_to_neighbours_A": {"Ti": [2.44, 2.46, 2.62, 2.73, 2.78], "Si": [2.47, 2.6, 2.65, 2.88, 2.99]}, "guest_Voronoi_volume_A3": 13.8, "largest_move_of_the_host_A": 0.11, "guest_Bader_charge_e": -1.16, "guest_Hirshfeld_moment_muB": 0.0, "segregation_energy_eV": 0.02}}, {"form": "in place of Si, 3.4 Å from the plane (the tightest site)", "such_places_per_nm2": 1.7, "r²SCAN": {"site_without_the_guest": {"neighbours": "7 Si at a mean 2.67 Å and 4 Ti at a mean 2.69 Å", "Voronoi_volume_A3": 13.6}, "guest_to_neighbours_A": {"Si": [2.36, 2.39, 2.57, 2.67, 2.86], "Ti": [2.41, 2.58, 2.7, 2.83]}, "guest_Voronoi_volume_A3": 13.4, "largest_move_of_the_host_A": 0.17, "guest_Bader_charge_e": -1.3, "guest_Hirshfeld_moment_muB": 0.0, "segregation_energy_eV": 0.06}}, {"form": "in place of Si, 1.4 Å from the plane (the roomiest site)", "such_places_per_nm2": 1.7, "r²SCAN": {"site_without_the_guest": {"neighbours": "6 Si at a mean 2.65 Å, 2 Ti at a mean 2.67 Å and 3 C at a mean 3.68 Å", "Voronoi_volume_A3": 15.4}, "guest_off_that_site_A": 0.37, "guest_to_neighbours_A": {"Si": [2.22, 2.35, 2.61], "Ti": [2.55, 2.64, 2.99]}, "guest_Voronoi_volume_A3": 15.7, "largest_move_of_the_host_A": 0.16, "guest_Bader_charge_e": -1.33, "guest_Hirshfeld_moment_muB": 0.0, "segregation_energy_eV": 0.39}}], "lowest_form": {"segregation_energy_eV": {"r²SCAN": -0.15, "PBEsol": -0.05, "RPBE": -0.13}, "agreement": "In r²SCAN and RPBE the interface binds the guest. In PBEsol the value is within 0.05 eV of zero. They span 0.10 eV, or 67% of the largest."}, "cohesion": {"method": "The cell is parted between its two materials by 13 Å of vacuum, with a dipole correction, and relaxed. The change in the work of separation is the guest's energy on the faces less that in its lowest form at the interface (Rice and Wang's measure), so a positive one strengthens it and a negative one embrittles it. This is ideal brittle parting, with no plasticity, and it matters only as far as the guest gathers there. r²SCAN relaxed 3 of the potential's forms on the faces. The two materials stay joined at the cell's second interface.", "lab_check": "This sort missed its lab check, of the sign of a guest's effect on adhesion. With the guest in the lowest form that counted on either face, r²SCAN (in some cases r²SCAN+rVV10) had the right sign in 12 of 13 cases where it lowers a measured adhesion, and in 6 of 11 where it raises one (3 of 11 before we found values on oxides' faces unsound, and stopped counting them). With the guest kept on the wire's face those were 9 of 13 and 9 of 11. Most of the measurements are loose, and a bare face can be far more reactive than a real one.", "doubts": ["Some of these results are doubtful; see the notes after them."], "with_the_guest_on_the_face_of_the_wire": {"form": "in place of Si, in the outermost plane of the face of TiSi2", "r²SCAN": {"site_without_the_guest": {"neighbours": "1 Si at a mean 2.39 Å and 4 Ti at a mean 2.62 Å"}, "guest_off_that_site_A": 0.31, "guest_to_neighbours_A": {"Si": [2.3], "Ti": [2.48, 2.5, 2.5, 2.66]}, "largest_move_of_the_host_A": 0.21, "guest_Bader_charge_e": -1.42, "guest_Hirshfeld_moment_muB": 0.0, "change_in_work_function_eV": -0.1, "segregation_energy_eV": -0.64}, "PBEsol": {"guest_Hirshfeld_moment_muB": 0.0}, "RPBE": {"guest_Hirshfeld_moment_muB": 0.0}, "change_in_work_of_separation_eV_per_guest": {"r²SCAN": -0.49, "PBEsol": -0.44, "RPBE": -0.49}}, "with_the_guest_on_the_face_of_the_other_material": {"form": "1.7 Å beyond the outermost plane of the face of SiC, with one Si site left empty on the other face", "r²SCAN": {"site_without_the_guest": {"neighbours": "4 Si at a mean 2.67 Å and 3 Ti at a mean 2.58 Å"}, "guest_to_neighbours_A": {"Si": [2.38, 2.38, 2.38], "C": [3.04, 3.05, 3.05]}, "largest_move_of_the_host_A": 0.21, "guest_Bader_charge_e": -1.06, "guest_Hirshfeld_moment_muB": 0.05, "change_in_work_function_eV": 0.14}, "PBEsol": {"guest_Hirshfeld_moment_muB": 0.08}, "RPBE": {"guest_Hirshfeld_moment_muB": 0.06}}, "notes_on_the_results": {"doubts": ["In r²SCAN, PBEsol and RPBE, on the faces, the cell without the guest is magnetic, and the guest can change its moments."]}}, "structure": {"about": "The lowest form at the interface, relaxed in r²SCAN, in Å, from the guest outwards. The interface is normal to z.", "cell": [[7.115, 4.132, 0.0], [-7.158, 4.132, 0.0], [-0.29, -1.287, 25.18]], "atoms": "P 0.00 0.00 0.00; Si 0.18 0.53 2.22; Si 1.94 -1.26 -0.19; Ti 2.06 1.42 -0.19; Ti -0.40 -2.56 -0.01; Ti -0.37 1.54 -2.08; Si -0.24 -1.25 -2.31; Si -2.75 -1.41 -0.06; Si 2.07 0.14 -2.33; Si -2.50 1.83 -0.44; C -1.52 -0.03 2.82; Si 0.21 3.22 -0.11; C 1.57 -0.62 2.82; Si -1.89 -1.77 2.20; Si 1.26 -2.35 2.14; Si -2.85 0.12 -2.13; C 0.49 2.30 2.85; Si -2.84 1.14 2.12; Si 3.25 0.01 2.11; Ti 2.08 -2.55 -2.32; C -0.47 -2.97 2.70; Si -0.81 3.49 2.09; Si 2.06 3.02 -2.16; Si 4.40 0.22 -0.17; Si 0.85 0.92 -4.37; Ti -4.58 0.39 0.22; Ti -1.55 -0.50 -4.34; Si 0.85 -1.90 -4.43; C 3.59 1.72 2.87; Si -1.52 -0.03 4.70; Si 1.56 -0.63 4.69; Si -1.55 2.19 -4.40; Si 4.52 -1.04 -2.44; Ti 4.46 1.58 -2.30; Si 0.51 2.32 4.71; C -4.57 0.51 2.68; C -0.15 -1.22 5.29; C 4.62 -1.21 2.72; Ti 3.22 -0.49 -4.47; Si -0.47 -2.98 4.64; Si -4.93 -1.35 2.15; C -1.19 1.74 5.31; Ti 0.84 3.64 -4.37; C 1.87 1.14 5.32; Si 3.14 2.24 -4.39; Si -3.85 0.90 -4.41; Si 3.57 1.73 4.72; C -3.22 -0.62 5.30; C 2.92 -1.82 5.26; Si -4.57 0.54 4.62; Ti 0.85 -0.49 -6.52; Si 4.62 -1.22 4.64; Si -1.49 0.87 -6.52; Si 0.81 2.24 -6.52; Si -1.56 -1.89 -6.51; Si 6.76 0.16 -2.20; Si 5.65 0.88 -4.43; C 4.95 0.55 5.28; Si -0.14 -1.22 7.18; Si 0.88 -3.26 -6.53; Si 3.26 0.92 -6.55; Si -1.18 1.74 7.20; Si 1.87 1.14 7.20; Si 3.21 -1.91 -6.54; Ti -3.90 -0.51 -6.54; C 0.18 0.53 7.82; Si -3.22 -0.61 7.18; Si 2.92 -1.82 7.17; C -6.27 -0.03 5.27; C -1.84 -1.81 7.79; C 1.23 -2.40 7.82; C -2.88 1.15 7.80; C 3.23 -0.05 7.78; Ti 5.60 -0.51 -6.54; Si -0.40 0.17 -8.65; Si 4.94 0.54 7.17; Si 2.09 -1.19 -8.65; Ti -0.35 -2.55 -8.65; Ti 2.02 1.53 -8.66; Si -0.34 2.92 -8.65; Si -2.68 -1.20 -8.70; Ti -2.73 1.56 -8.65; C -4.90 -1.21 7.80; Si -6.27 -0.03 7.18; Si 4.36 0.17 -8.71; Si 0.18 0.57 9.73; Si -1.84 -1.80 9.65; C 6.30 -0.61 7.79; Si -5.13 0.20 -8.65; Si 1.22 -2.41 9.73; Si -2.87 1.15 9.69; Si 3.25 -0.03 9.67; C -1.54 -0.02 10.37; C 0.51 2.34 10.22; C 1.55 -0.66 10.37; C -0.47 -2.95 10.37; Si -0.31 -1.10 -10.81; Ti -0.29 1.53 -10.83; Si -4.92 -1.22 9.69; Si 2.00 0.07 -10.83; Si -2.79 0.16 -10.77; C -3.53 -2.43 10.29; Si 2.05 2.98 -10.68; C -4.53 0.55 10.36; C 4.59 -1.17 10.29; Si -0.44 4.27 -10.68; Si -2.71 2.95 -10.79; Si 6.33 -0.63 9.69; Ti 4.39 1.56 -10.95; Ti -5.20 1.57 -10.83; Si 1.14 -0.14 12.27; Si -1.80 0.78 12.25; Ti -1.89 -1.73 12.19; Si 2.94 1.47 12.15; Ti 2.97 -1.88 12.10; Ti 0.51 2.33 12.40; Si -0.03 -3.46 12.26; Si -4.25 -0.26 12.26; Si 5.25 -0.92 12.19"}, "run_times": ["relaxations with the learned potential PET-MAD, which propose the guest's sites, 3 runs (96 to 119 atoms): 114 to 215 s each on 16 vCPUs (AMD EPYC).", "r²SCAN relaxation, 20 runs (96 to 119 atoms): 55 to 1,593 s each on 8 vCPUs (AMD EPYC, Intel Xeon).", "r²SCAN single point, with a search for lower electronic states, in the DFT code, 11 runs (96 to 119 atoms): 357 to 1,062 s each on 8 vCPUs (AMD EPYC, Intel Xeon).", "PBEsol stresses of the perfect crystal, for its lattice, in the DFT code (6 atoms): 76 s on 16 vCPUs (AMD EPYC).", "PBEsol single point, with a search for lower electronic states, in the DFT code, 4 runs (96 to 119 atoms): 195 to 274 s each on 8 vCPUs (AMD EPYC, Intel Xeon).", "RPBE stresses of the perfect crystal, for its lattice, in the DFT code (6 atoms): 59 s on 16 vCPUs (AMD EPYC).", "RPBE single point, with a search for lower electronic states, in the DFT code, 4 runs (96 to 119 atoms): 169 to 287 s each on 8 vCPUs (AMD EPYC, Intel Xeon).", "r²SCAN single point, with a search for lower electronic states, in the DFT code, 2 runs (119 atoms): 45 to 60 s each on one H200.", "r²SCAN single point, with a search for lower electronic states, in the DFT code, 2 runs (119 atoms): 781 to 849 s each on 16 vCPUs (AMD EPYC, Intel Xeon).", "r²SCAN single point, with a search for lower electronic states, in the DFT code (119 atoms): 45 s on one H100.", "PBEsol single point, with a search for lower electronic states, in the DFT code, 2 runs (119 atoms): 31 to 32 s each on one H100.", "PBEsol single point, with a search for lower electronic states, in the DFT code (119 atoms): 30 s on one H200.", "RPBE single point, with a search for lower electronic states, in the DFT code, 2 runs (119 atoms): 31 to 38 s each on one H100.", "RPBE single point, with a search for lower electronic states, in the DFT code (119 atoms): 33 s on one H200."]}